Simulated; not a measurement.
{"formula": "Y3Mg2Pt3In", "space_group": "Amm2", "property": "optical response and colour of a metal", "method": {"name": "r²SCAN", "program": "dft", "known_error": "In our tests on 21 metals, its reflectance near 633 nm missed the measured one by 4 percentage points in the median, but by 19 to 28 in copper, TiN and AuAl₂, and in an earlier test by 38 in VN."}, "notes": ["The spectrum is that of independent particles, without local fields or spin–orbit coupling. The free electrons' damping isn't calculated, but taken as 0.1 eV. The transitions between bands are smeared by 0.1 eV, and their lifetimes, which would smooth peaks and dips, are left out.", "A reflectance is a flat surface's at normal incidence, and the colour is that of its mirror reflection in daylight. They and ε are means over polarisations. The film is free-standing and has that mean ε, and the sunlight is AM1.5G. The sphere is far smaller than the wavelength, and a value for a range is a mean over photon energy. The dip is the lowest clear local minimum from 390 to 750 nm, and its place is only rough.", "The lowest plasmon is taken as the first energy at which ε₁ rises through zero with an ε₂ under 2, or under 5 if that zero is sharp. The strongest peak of energy loss can lie far higher. Over 8 eV ε₁ often grazes zero, so the plasmon can be many eV wide, and another zero could have counted. Its energy hasn't been tested against measurement."], "structure": {"cell": {"a": 4.018, "b": 12.889, "c": 7.44}, "sites": [["Y", "2a", 0, 0, 0], ["Y", "4d", 0, 0.2027, 0.3788], ["Mg", "4e", 0.5, 0.1232, 0.7095], ["Pt", "2a", 0, 0, 0.5993], ["Pt", "4e", 0.5, 0.1693, 0.0821], ["In", "2b", 0.5, 0, 0.3383]], "relaxed_in": "r²SCAN", "starting_structure": "a guess, made by putting other elements into another crystal's structure, and relaxing or resizing it with learned potentials"}, "values": {"unscreened_plasma_energy_of_free_electrons_eV": 3.58, "least_unscreened_plasma_energy_over_polarisations_eV": 2.6, "polarisation_of_plasmon_and_onset": "along a", "lowest_plasmon_eV": 12.04, "interband_onset_eV": null, "reflectance_percent": {"450 nm": 48, "550 nm": 53, "633 nm": 50, "650 nm": 50}, "permittivity_at_633_nm": {"ε1": -0.92, "ε2": 15}, "dip_in_reflectance": {"wavelength_nm": 390, "reflectance_percent": 39}, "interband_ε2": {"0.5 eV": 79, "0.75 eV": 49, "1 eV": 32, "1.25 eV": 25, "1.5 eV": 17, "2 eV": 15, "3 eV": 8.6, "5 eV": 6.5}, "plasmonic_quality_−ε1/ε2_at_633_nm": 0.06, "colour_CIELAB": {"L*": 77, "a*": -4, "b*": 3, "C*": 5}, "sunlight_absorbed_by_an_opaque_piece_percent": 41, "daylight_through_a_10_nm_film_percent": 29, "width_of_hyperbolic_range_eV": 0.0, "absorption_of_a_small_sphere_in_water_um2_per_um3": {"400 to 700 nm": 21, "700 to 1350 nm": 6.8}, "mean_interband_ε2_from_800_to_2500_nm": 38}, "ground_state": {"method": "r²SCAN", "program": "dft", "energy_above_hull_meV_per_atom": 5, "magnetic_order": "none"}, "notes_on_the_results": {"notes": ["The free electrons' plasma energy is 3.58 eV (4.9 along a, 2.8 along b and 2.6 along c). The plasmon is given for light polarised along a, where the crystal conducts best. That polarisation's ε₁ first rises through zero at 2.03 eV, but with an ε₂ of 12 that is too damped to count as a plasmon. The lowest zero that is sharp, or has little loss, is the plasmon at 12.04 eV.", "Up to 8 eV, the mean ε₂ of the transitions between bands has a local peak of 11 at 3.5 eV. For light polarised along a, the ε₂ of the transitions between bands is already over 1 at 0.3 eV, the lowest energy that is looked at, so no onset is given. A clear window, in which it stays under 1 just above the plasmon, is looked for only where the plasmon lies under 5 eV.", "At 633 nm, depending on the polarisation, it reflects 47% along a, 51% along b and 52% along c, a contrast of 5 points.", "Between 0.5 and 5 eV, a small sphere of it in water absorbs with its most prominent peak at 3.01 eV, where its cross-section for each volume is 35 μm² per μm³ and ε is −2.2 + 8.1i for the polarisation that absorbs most. By 5 eV that cross-section has risen further, to 73. The sphere's plasmon needs ε₁ near −3.5 and a small ε₂.", "From 2.03 eV to 2.17 eV, ε₁ is negative for one polarisation and positive for another, and that is the widest of several such stretches. But to count as hyperbolic it has to be larger in size than ε₂ in both, and no such range is 0.05 eV wide. Within that stretch it comes nearest at 2.12 eV, where ε is 0.57 + 13i along a, −1.2 + 15i along b and 0.18 + 19i along c."]}, "run_times": {"this_property": ["r²SCAN single point with independent-particle optics (9 atoms, 324 k-points, 148 bands, k·p interpolation between the k-points): 2.6 min on 4 vCPUs (AMD EPYC)."]}}